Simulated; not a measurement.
{"formula": "Cu2FeSnSe4", "space_group": "I-42m", "property": "band gap and magnetic moments under pressure", "method": {"name": "r²SCAN, from cells of slightly less and more volume with the shape and atoms relaxed, at 0 K", "program": "dft", "known_error": "In our tests of r²SCAN on nine mostly stiff crystals without moments, the gap's dE/d ln V was on average 1.0 eV from the measured one and its dE/dP 7 meV per GPa, though a soft crystal's error per GPa can be many times that, and those tests say nothing of a magnet's slopes."}, "notes": ["The slopes leave out spin–orbit coupling, which can change them.", "The remaining notes are on the crystal's structure and ground state.", "r²SCAN can choose the wrong magnetic order, or give one to a crystal that really has none."], "caution": "Some of these results are doubtful; see the notes after them.", "structure": {"cell": {"a": 5.731, "c": 11.198}, "sites": [["Cu", "4d", 0, 0.5, 0.25], ["Fe", "2a", 0, 0, 0], ["Sn", "2b", 0, 0, 0.5], ["Se", "8i", 0.238, 0.238, 0.1334]], "relaxed_in": "r²SCAN", "starting_structure": "a calculated one from the Materials Project"}, "values": {"gap_slope_with_pressure_meV_per_GPa": 9.3, "gap_slope_with_log_volume_eV": -0.59, "least_direct_gap_slope_with_log_volume_eV": -1.36, "log_moment_slope_with_log_volume": 0.19, "hydrostatic_bulk_modulus_GPa": 64.1}, "ground_state": {"method": "r²SCAN", "program": "dft", "energy_above_hull_meV_per_atom": 28, "band_gap_eV": 0.31, "band_gap_with_spin_orbit_eV": 0.3, "magnetic_order": "antiferromagnetic"}, "notes_on_the_results": {"notes": ["With 1% less and more volume (steps of 0.01 in ln V), and the shape and atoms relaxed, in the same magnetic order, the pressure changes by +0.66 and −0.63 GPa, which is a bulk modulus of 64.1 GPa. Each 1% of volume changes a by 0.31% and c by 0.38%.", "The r²SCAN gap changes by +6 meV when squeezed and by −6 meV when stretched, so dE/d ln V is −0.59 eV and dE/dP is 9.3 meV per GPa.", "The least direct gap changes by +14 meV when squeezed and by −14 meV when stretched, so its dE/d ln V is −1.36 eV and its dE/dP is 21.2 meV per GPa.", "The integral of the spin density's size, which is 0.49 μB per atom, changes by −0.19% when squeezed and by +0.19% when stretched, so d ln m/d ln V is 0.19.", "A slope of under 1 eV in the volume is within the method's error, so even its sign is unsure.", "The remaining notes are on the crystal's structure and ground state.", "Without a U, the gap in r²SCAN of a compound with moments on an open d shell can be several times too narrow."]}, "run_times": {"this_property": ["r²SCAN relaxation in a fixed cell, 6 runs (16 atoms, 128 k-points, spin-polarised): from 33 s (1 step) to 1.9 min (5 steps) on 16 vCPUs (AMD EPYC), summing to 7.7 min.", "r²SCAN single point with band energies, 3 runs (16 atoms, 128 k-points, bands at 37 k-points, spin-polarised): 47 to 63 s each on 16 vCPUs (AMD EPYC), summing to 2.7 min.", "Together these used 2.8 vCPU-hours."]}}